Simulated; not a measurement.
{"formula": "MnTiN2", "space_group": "Pnma", "property": "magnetocrystalline anisotropy and orbital moments", "method": {"name": "r²SCAN with spin–orbit coupling, in the projected form, by second variation, summed by tetrahedra, without the spins' canting", "program": "dft", "known_error": "On 20 ferromagnetic metals in our tests, given their measured structures and orders, it had the measured easy direction for 16 and the anisotropy constant within a factor of two for 10, but another order can reverse its sign. r²SCAN has no unique form for spins that can tilt. On 60 random magnets with small cells, in the DFT code but with smearing, older PAW data and coarser k-meshes, the spin–orbit part in its multicollinear form, which we trust less, differed from the projected form's by a median of 21%, and had the other sign for 6."}, "notes": ["The anisotropy is for 0 K, and includes the dipolar energy. We haven't tested the orbital moments against measurements.", "The remaining notes are on the crystal's structure and ground state.", "r²SCAN can give a metal moments that are too large, or that the real one lacks, and can choose the wrong order."], "values": {"anisotropy_constant_MJ_per_m3": 0.17, "anisotropy_energy_meV_per_magnetic_atom": 0.046, "easy_axis": "c", "hard_axis": "b", "direction_is_clear_of_the_k_point_error": true, "orbital_moments_μB": {"spins along c": {"Mn": -0.003}, "spins along a": {"Mn": -0.004}}}, "structure": {"cell": {"a": 6.083, "b": 4.183, "c": 6.972}, "sites": [["Mn", "4c", 0.0829, 0.25, 0.1244], ["Ti", "4c", 0.0853, 0.25, 0.6259], ["N", "4c", 0.4122, 0.25, 0.6343], ["N", "4c", 0.4207, 0.25, 0.1171]], "relaxed_in": "r²SCAN", "starting_structure": "a calculated one from the Alexandria database"}, "ground_state": {"method": "r²SCAN", "program": "dft", "energy_above_hull_meV_per_atom": 1, "magnetic_order": "antiferromagnetic"}, "notes_on_the_results": {"notes": ["In the calculated order, spins are opposed in all of the Mn–Mn pairs at 2.90 Å and in all at 3.51 Å. The real crystal's pattern can be another.", "Spin–orbit coupling is added to the collinear state by second variation. In r²SCAN the spin moments within atomic spheres are Mn ±3.41 μB.", "The easiest direction is c. Spins along a cost 0.046 meV per magnetic atom more, and along b, the hardest, 0.154. The barrier between the first two is K = 0.168 MJ/m³, to within about 0.018 from the k-points and how they are summed.", "In meV per magnetic atom, the energy along a less that along c is made of +0.0320 from spin–orbit coupling in second variation with smearing, +0.0021 from removing the smearing and +0.0124 from the dipolar fields between the atoms (without a sample's shape). Half the change in each element's spin–orbit energy is Mn +0.0307, Ti +0.0016, N +0.0001. That splits what two elements cause together equally between them, and would add up to the first part if second order were exact.", "Orbital moments are means over a site's atoms, projected on orthogonalised (Löwdin) atomic orbitals, in second variation, and positive where parallel to the atom's spin.", "The dipolar part is summed over the spin density of the run without spin–orbit coupling. It leaves out each atom's field on itself, taking an atom to be all the points that lie nearest to it. With touching spheres as the atoms, it would be +0.0117 meV per magnetic atom, in place of +0.0124.", "In its projected form, r²SCAN sees the spin density only along the direction that is being tested, so a tilt of the spins away from that direction has no exchange field. Symmetry lets the spins cant when they lie along some of these directions. The projected form leaves out the energy of that canting, which can exceed the whole anisotropy, and reverse its sign.", "The finest k-mesh has 2,000 points. The directions' energies are summed on it by tetrahedra, which have no smearing but converge more slowly with the k-mesh. The density, the spin and orbital moments and the elements' shares have a Gaussian smearing of 0.1 eV. The PAW data and the cutoff, of 561 eV, are the defaults of the DFT code."]}, "run_times": {"this_property": ["r²SCAN single point (16 atoms, 250 k-points, spin-polarised): 45 s on 8 vCPUs (Intel Xeon).", "NumPy and SciPy, dipolar sum over the spin density: 7 s on 8 vCPUs (Intel Xeon).", "r²SCAN single point with force-theorem magnetic anisotropy, continued from the converged state (16 atoms, 250 k-points, 2,000-point k-mesh for the non-self-consistent bands, spin-polarised): 6.3 min on 8 vCPUs (Intel Xeon).", "Together these used 57 vCPU-minutes."]}}